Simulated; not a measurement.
{"formula": "Zr2Co2Pd", "space_group": "P4/mbm", "property": "plasma frequency and Fermi velocity", "method": {"name": "r²SCAN", "program": "The DFT code and BoltzTraP2 26.3.1", "known_error": "In our tests on 28 metals, its plasma frequencies missed the measured ones by 13% in the median and were mostly too high, most of all in the magnets Fe and FeSn, at 1.7 and 2.6 times the measured."}, "notes": ["BoltzTraP2 interpolated the bands from 1421 irreducible k-points. The sums over the Fermi surface are at 300 K, without spin–orbit coupling. The plasma frequency is Drude's, unscreened. All electrons are taken to have one mean free path λ, which isn't calculated. Correlations that make electrons heavier are left out.", "These are the figures of the magnetic order that is given, and can change much with that order.", "The remaining notes are on the crystal's structure and ground state.", "r²SCAN puts the magnetic metals Cr, Fe and Co too low in energy beside many of their compounds, so one that has been made can seem unstable, most of all where that element is among its competing phases.", "r²SCAN can give a metal moments that are too large, or that the real one lacks, and can choose the wrong order."], "caution": "The crystal's structure or ground state is in some doubt; see the notes after the results.", "values": {"plasma_frequency_eV": 2.62, "rms_fermi_velocity_1e5_m_per_s": 2.63, "resistivity_times_mean_free_path_1e-16_ohm_m2": 20.4, "lowest_plasma_frequency_eV": 2.62, "highest_plasma_frequency_eV": 2.63, "resistivity_times_mean_free_path_along_best_axis_1e-16_ohm_m2": 19.4, "resistivity_times_mean_free_path_along_worst_axis_1e-16_ohm_m2": 21.0}, "structure": {"cell": {"a": 6.99, "c": 3.276}, "sites": [["Zr", "4g", 0.1797, 0.6797, 0], ["Co", "4h", 0.3814, 0.8814, 0.5], ["Pd", "2b", 0, 0, 0.5]], "relaxed_in": "r²SCAN", "starting_structure": "a calculated one from the Alexandria database"}, "ground_state": {"method": "r²SCAN", "program": "dft", "energy_above_hull_meV_per_atom": 85, "magnetic_order": "antiferromagnetic", "kind_of_order_is_decided_in_this_method": false}, "notes_on_the_results": {"notes": ["The plasma frequency is 2.62 eV in the ab plane and 2.63 along c, with a root mean square of 2.62. On their own k-mesh, these sums have 0.61 states per eV and atom at the Fermi level.", "The resistivity times λ is 21.0 × 10⁻¹⁶ Ω m² in the ab plane and 19.4 along c, with a harmonic mean of 20.4.", "The remaining notes are on the crystal's structure and ground state.", "The magnetic order is undecided, since the lowest states are too close to rank with confidence."]}, "run_times": {"this_property": ["r²SCAN single point with band energies, 10 runs (10 atoms, 550 k-points, spin-polarised): from 21 s (bands at 84 k-points) to 36 s (bands at 320 k-points) on 16 vCPUs (AMD EPYC), summing to 4.7 min.", "BoltzTraP2, band interpolation and Boltzmann transport, 4 runs (10 atoms, 16 bands): from 4 s (84 irreducible k-points) to 13 s (1,421 irreducible k-points) on 4 vCPUs (AMD EPYC), summing to 28 s.", "Together these used 77 vCPU-minutes."]}}